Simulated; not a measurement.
{"formula": "La2MgRhO6", "space_group": "P2_1/c", "property": "dielectric response", "method": {"name": "PBEsol+U (U = 3.5 eV on Rh) perturbation theory, at 0 K, in its magnetic order", "program": "dft", "known_error": "In our tests of PBEsol on magnetic insulators, nearly all with a U, the electronic permittivity was typically 17% above the measured one (17 crystals, whose mean errors ran from 5 to 40%), and the static one typically 15% off, mostly too high, and at worst by about 43% (19, many measured at room temperature), but no tested crystal had a moment on a 4d or 5d metal."}, "notes": ["The indices and the reflectance, at normal incidence, hold well below the gap and above the vibrations, and the polarisability is by Clausius and Mossotti's relation. A single permittivity is a mean over directions, and the single index and the reflectance follow from the mean electronic permittivity. The principal indices are listed lowest first, and the birefringence is their spread.", "Tensors have x along a and y in the plane of a and b, and a Born tensor is that of the atom at its site's listed position, with a row for each direction of the field. An element's sites are numbered in the structure's order.", "The listed frequencies are harmonic, at Γ and transverse, with each degenerate set given once. Stability away from Γ wasn't calculated.", "The remaining notes are on the crystal's structure and ground state.", "r²SCAN can choose the wrong magnetic order, or give one to a crystal that really has none."], "caution": "Some of these results are doubtful; see the notes after them.", "values": {"static_permittivity": 23.2, "electronic_permittivity": 7.77, "ionic_permittivity": 15.4, "refractive_index": 2.79, "principal_refractive_indices": [2.596, 2.862, 2.895], "birefringence": 0.299, "reflectance_below_the_gap": 0.223, "electronic_polarisability_Å3_per_formula_unit": 20.1, "static_permittivity_tensor": [[21.5, 0, 0], [0, 23.8, 0], [0, 0, 24.3]], "electronic_permittivity_tensor": [[6.8, 0, 0.3], [0, 8.38, 0], [0.3, 0, 8.13]], "born_charges_e": [{"site": "La", "mean": 4.28, "tensor": [[4.35, 0.07, 0.28], [0.6, 4.3, 0.2], [-0.2, 0.29, 4.19]]}, {"site": "Mg", "mean": 2.66, "tensor": [[2.57, 0.09, -0.37], [-0.46, 2.67, 0.11], [0.27, 0.01, 2.73]]}, {"site": "Rh", "mean": 3.4, "tensor": [[2.8, 0.95, -0.31], [1.5, 3.45, 0.31], [0.34, 0.06, 3.94]]}, {"site": "O1", "mean": -2.36, "tensor": [[-2.64, 0.14, -0.06], [0.13, -2.27, -0.03], [-0.43, 0.03, -2.16]]}, {"site": "O2", "mean": -2.47, "tensor": [[-2.09, -0.51, -0.32], [-0.64, -2.95, -0.32], [-0.21, -0.34, -2.37]]}, {"site": "O3", "mean": -2.48, "tensor": [[-2.31, 0.14, 0.44], [0.07, -2.14, -0.04], [0.53, 0.2, -2.99]]}], "infrared_active_frequencies_cm-1": [80, 122, 125, 152, 159, 160, 165, 170, 196, 267, 283, 286, 291, 301, 321, 339, 341, 348, 350, 359, 380, 393, 394, 406, 409, 429, 467, 562, 563, 575, 576, 588, 605], "permittivity_that_each_adds": [0.01, 0.18, 0.37, 3.11, 0.98, 2.0, 0.98, 1.96, 0.0, 0.02, 0.08, 0.07, 0.27, 0.46, 0.72, 0.0, 0.24, 0.14, 0.43, 0.8, 0.01, 0.56, 0.13, 0.47, 0.0, 0.17, 0.01, 0.01, 0.49, 0.35, 0.0, 0.39, 0.01], "other_optical_frequencies_cm-1": [90, 97, 125, 134, 142, 150, 165, 189, 196, 247, 264, 301, 303, 336, 374, 377, 392, 447, 505, 535, 548, 610, 633, 665], "highest_polar_longitudinal_frequency_cm-1": 656}, "structure": {"cell": {"a": 5.583, "b": 5.622, "c": 9.594, "beta": 125.21}, "sites": [["La", "4e", 0.2393, 0.0389, 0.7487], ["Mg", "2a", 0, 0, 0], ["Rh", "2d", 0.5, 0, 0.5], ["O", "4e", 0.1672, 0.2113, 0.4549], ["O", "4e", 0.2532, 0.7176, 0.459], ["O", "4e", 0.3319, 0.0162, 0.2538]], "relaxed_in": "r²SCAN", "starting_structure": "a measured one from the Crystallography Open Database"}, "ground_state": {"method": "r²SCAN", "program": "dft", "energy_above_hull_meV_per_atom": 0, "magnetic_order": "ferromagnetic", "kind_of_order_is_decided_in_this_method": false}, "notes_on_the_results": {"notes": ["In r²SCAN the gap is under 0.3 eV, so the crystal was relaxed again in PBEsol+U, with a U of 3.5 eV on Rh. These results are for that crystal, and the structure that is given is the one from which it began. The new cell is 1.3% smaller, and its gap on the k-mesh is 0.52 eV.", "The least direct gap is only 0.62 eV in PBEsol+U, whose gaps are usually too narrow, so the electronic permittivity and the figures that follow from it may be too large. In our tests r²SCAN's ε∞ was 7% above measurement in GaAs, but 29% in Cu₂O, whose band edge has d states.", "Of the 15.4 that the ions add to the mean permittivity, 3.11 comes from the vibration at 152 cm⁻¹ (kinetic energy 43% La, 28% Rh and 27% O), 2.00 from that at 160 cm⁻¹ (39% Rh, 35% La and 20% O) and 1.96 from that at 170 cm⁻¹ (44% La, 28% Rh and 21% O). The lowest vibration that adds 0.1 or more is at 122 cm⁻¹ (84% La), and adds 0.18. The polar vibrations' mean frequency, weighted by what each adds and taken over inverse squares, is 189 cm⁻¹.", "The lowest optical vibration's kinetic energy is 87% La, and the highest one's 100% O.", "With so narrow a gap the electronic permittivity can be far off.", "The structure's symmetry forbids piezoelectricity.", "A separate calculation in HSE06, on the structure that is given, gave a mean electronic permittivity of 5.23. HSE06 was usually the nearer to measurement in our tests on magnets, so this record's electronic permittivity and indices may be too high by more than its known error says. But with so narrow a gap HSE06's can be far off too.", "The remaining notes are on the crystal's structure and ground state.", "The magnetic order is undecided, since the lowest states are too close to rank with confidence.", "The gap depends on the order: in r²SCAN and on the same k-points, another state, with opposed spins and no net moment, has a gap of 0.28 eV.", "Without a U, the gap in r²SCAN of a compound with moments on an open d shell can be several times too narrow.", "The ground state leaves out spin–orbit coupling, which is strong on Rh, and can change or remove the moments, and with them the order and any gap."]}, "run_times": {"this_property": ["PBEsol+U single point, 4 runs (20 atoms, spin-polarised): from 9 s (24 k-points, light settings) to 26 s (36 k-points) on 4 vCPUs (AMD EPYC), summing to 64 s.", "PBEsol+U single point, 2 runs (20 atoms, spin-polarised): 20 s (150 k-points) and 21 s (192 k-points) on 16 vCPUs (AMD EPYC).", "PBEsol+U search for the lowest filling of the orbitals, 2 runs (20 atoms, 12 k-points, spin-polarised, light settings): 14 s to 2.4 min each on 4 vCPUs (AMD EPYC).", "PBEsol+U relaxation (20 atoms, 72 k-points, spin-polarised, 6 steps): 29 s on 16 vCPUs (AMD EPYC).", "PBEsol+U single point with band energies, 2 runs (20 atoms, 150 k-points, spin-polarised): 27 s (bands at 60 k-points) and 32 s (bands at 167 k-points) on 16 vCPUs (AMD EPYC).", "PBEsol+U DFPT Γ-point phonons, permittivity and Born charges with their ground state (20 atoms, 150 k-points, 600-point k-mesh for the field's response in a reduced basis, spin-polarised): 32 min on 32 vCPUs (AMD EPYC).", "Together these used 18 vCPU-hours."]}}